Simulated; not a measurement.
{"formula": "Cu3Au4Al2", "space_group": "C2/m", "property": "electric field gradients and quadrupole couplings", "method": {"name": "r²SCAN", "program": "dft", "known_error": "These runs use's own PAW data, which differ from the ground state's."}, "notes": ["The gradients are for atoms at rest. Vzz is the tensor's principal value of largest size. A coupling is the size of eQVzz/h, for the isotope's tabulated quadrupole moment Q (Stone, IAEA, INDC(NDS)-0833, 2021). A site's number counts its element's sites in the structure's order.", "Spin–orbit coupling is left out, which can move the gradients at and beside Au. In our tests it moved some heavy elements' by next to nothing, and Bi's in Bi₂Se₃ by over half."], "caution": "Some of these results are doubtful; see the notes after them.", "values": {"sites": {"Cu1": {"Vzz_1e21_V_per_m2": -0.93, "asymmetry": 0.15, "isotope": "63Cu", "quadrupole_coupling_size_MHz": 4.97, "highest_NQR_line_MHz": 2.49}, "Cu2": {"Vzz_1e21_V_per_m2": 1.89, "asymmetry": 0.53, "isotope": "63Cu", "quadrupole_coupling_size_MHz": 10.1, "highest_NQR_line_MHz": 5.27}, "Au1": {"Vzz_1e21_V_per_m2": -7.45, "asymmetry": 0.57, "Vzz_axis": "at 50° to its shortest bond (to Cu)", "isotope": "197Au", "quadrupole_coupling_size_MHz": 98.5, "highest_NQR_line_MHz": 51.8}, "Au2": {"Vzz_1e21_V_per_m2": 7.78, "asymmetry": 0.11, "Vzz_axis": "at 49° to its shortest bond (to Al)", "isotope": "197Au", "quadrupole_coupling_size_MHz": 103, "highest_NQR_line_MHz": 51.5}, "Al": {"Vzz_1e21_V_per_m2": 0.64, "asymmetry": 0.42, "isotope": "27Al", "quadrupole_coupling_size_MHz": 2.28, "highest_NQR_line_MHz": 0.661}}}, "structure": {"cell": {"a": 8.222, "b": 4.044, "c": 8.159, "beta": 101.45}, "sites": [["Cu", "2a", 0, 0, 0], ["Cu", "4i", 0.3376, 0, 0.454], ["Au", "4i", 0.0157, 0, 0.3325], ["Au", "4i", 0.3362, 0, 0.1129], ["Al", "4i", 0.3234, 0, 0.771]], "relaxed_in": "r²SCAN", "starting_structure": "a calculated one from the Alexandria database"}, "ground_state": {"method": "r²SCAN", "program": "dft", "energy_above_hull_meV_per_atom": 16, "magnetic_order": "none"}, "notes_on_the_results": {"notes": ["By Löwdin's projections in the DFT code, Au1's d orbitals hold 9.67 electrons, and dxy + dx²−y² − (dxz + dyz)/2 − dz² is −0.03, with z along the axis of Vzz; Au2's d orbitals hold 9.66 electrons, and dxy + dx²−y² − (dxz + dyz)/2 − dz² is +0.01, with z along the axis of Vzz. These counts move charge from anions to cations, so they compare only between sites with like neighbours, and to about 0.03 electron. A positive imbalance makes Vzz more positive, but uneven p orbitals, which aren't counted, often outweigh it.", "The gradient at Au1 and Au2 is less sure than the known error says. Those of linear gold(I) were 11 to 38% too small, and those of square-planar gold(III) up to 1.9 mm/s off, most of all where the measured one is near zero.", "At Cu1, Cu2 and Al, a coarser mesh of k-points may change the gradient by up to a quarter, or by 0.04 × 10²¹ V/m² where it is small."]}, "run_times": {"this_property": ["r²SCAN single point with electric field gradients (9 atoms, 3,072 k-points): 79 s on 16 vCPUs (Intel Xeon).", "r²SCAN single point with electric field gradients on a coarser k-mesh as a check (9 atoms, 1,440 k-points): 52 s on 4 vCPUs (Intel Xeon).", "r²SCAN single point (9 atoms, 720 k-points): 25 s on 16 vCPUs (AMD EPYC).", "Together these used 31 vCPU-minutes."]}}